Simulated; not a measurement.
{"material": "amorphous SiO₂/largely crystalline HfO₂ with an oxide layer of 75% Lu and 25% Dy", "family": "dipole layers between amorphous silica and largely crystalline hafnia", "design": {"dopant": "Dy", "codopant": "Lu", "share": 75}, "added_cations_1e14_per_cm2": {"Dy": 1.81, "Lu": 5.44}, "method": "Learned potentials made this structure. NEP89 quenched the two films, and PET-MAD relaxed them, and then, with every mass set to 25 u, melted the middle of the stack at 5000 K, held it at 3200 K for 4.5 ps, cooled it to 1400 K in 9 ps and then to 100 K, and relaxed it. r²SCAN in our DFT code at 500 eV (PAW, Γ point, dipole correction) then relaxed it for up to 12 steps, towards 0.12 eV/Å. Atoms tagged 0 stayed where the potentials put them, and those tagged 2 moved as one body. The undoped stacks' and crystalline oxides' values were calculated beforehand in our DFT code, with the same PAW files. A threshold shift is the vacuum step of a blank, which is the same stack with a layer of HfO₂, less this stack's. The learned potential is poor for open 4f shells, so it melted Y in place of Dy, and only the DFT relaxation tells the two apart. There Dy is trivalent, with its 4f electrons held in the core, so their levels are left out of the gap.", "check_against_measurements": "This method missed its check: for six elements, differences between mean shifts were 0.32 V off, where 0.25 was allowed and predicting no change gives 0.44. That supports a large change's direction, and not its size. The other quantities are unchecked. Measured with Dy alone, in other stacks: about −0.25 V from a 1 nm cap, of which an unknown share reached the interface (Van Elshocht et al., Journal of Vacuum Science and Technology B 27, 209, 2009). No measured shift was compared for Lu.", "limits": "There is no silicon channel, gate metal or fixed charge, and the layer was put at the interface by hand. The potentials have no explicit long-range electrostatics. PET-MAD's energies favour large dipoles more than r²SCAN's do, so it probably exaggerates differences between layers. The slab's free faces can set its gap. The melt's height is fixed by an assumed volume for each oxide, which the added thickness mostly repeats.", "note": "This is one small glass. Its step scatters from glass to glass by 0.6 to 1.2 V, depending on the layer, so only the mean of many is a prediction. A state's shares are as our DFT code divides it among the atoms, and another division would give other shares.", "caution": "Some of these results are doubtful; see the notes after them.", "zero_of_the_shifts": "The blank only adds HfO₂ to HfO₂, which should shift nothing, yet its vacuum step lies 0.26 ± 0.05 V from that of the stack with no layer, for an unknown cause. So the zero of these shifts is unsure by about that much, and those from the blank were mostly more negative than the measured ones.", "threshold_shift_of_all_cells_V": {"mean": -0.384, "standard_error": 0.072, "cells": 127, "mean_from_the_stack_with_no_layer": -0.117}, "r2SCAN": {"vacuum_step_hafnia_less_silica_eV": -0.465, "slab_gap_eV": 4.401, "highest_filled_state_shares": {"O": 0.95, "Si": 0.0, "Hf": 0.04, "Lu": 0.0, "Dy": 0.0}, "lowest_empty_state_shares": {"O": 0.48, "Si": 0.02, "Hf": 0.47, "Lu": 0.03, "Dy": 0.01}, "threshold_shift_V": -1.364, "largest_force_left_eV_per_angstrom": 0.08, "dopants": {"Dy": {"effective_coordination_number": 5.45, "oxygen_bond_angstrom": 2.283, "share_of_its_oxygens_on_Si": 0.73, "share_of_its_oxygens_on_Hf": 0.27}, "Lu": {"effective_coordination_number": 5.14, "oxygen_bond_angstrom": 2.181, "share_of_its_oxygens_on_Si": 0.58, "share_of_its_oxygens_on_Hf": 0.46}}, "Si_O_Si_bridges": 38, "oxygens_on_one_Si": 20, "O_O_bonds": 0}, "structure_from_the_learned_potentials": {"cell_angstrom": [10.5, 10.5, 29.0], "elements": "O O Si O O Si O O O O Si Si O Si O O Si Si Si O Si O O O Si Si O O O O Si Si O O O O Si O O O O O Si O Si Si O Si O O O O Si O O O O O O O O Si O Si Si Si O O Si O O O O O Hf O O O O O O Hf Hf Hf Hf O Hf Hf O O O O O O O Hf O Hf O O O O O O Hf O Hf Hf O O Hf O Hf O O O O O Hf Hf Hf O O Hf O O O Hf O O O Hf Hf O O Hf O O O O Hf Hf O O Lu O O O O O Lu Dy O Lu Lu O O O Lu O O O Lu Dy", "tags": "10011100110111100111001010010100011010000001010000110001011001111111010121122121211112211111222221211221122211222122111111112222111221221211222211111111111111111111", "positions_angstrom": [[9.096, 7.992, 11.701], [4.109, 6.675, 7.4], [1.584, 4.051, 7.923], [5.432, 9.32, 16.15], [7.79, 5.991, 10.603], [2.273, 3.202, 10.749], [2.352, 7.379, 5.647], [8.678, 5.124, 7.54], [2.981, 1.885, 10.091], [9.932, 5.594, 12.237], [1.629, 8.667, 6.368], [7.119, 6.458, 14.716], [0.876, 1.063, 15.068], [1.893, 8.632, 9.628], [8.77, 3.277, 9.638], [1.655, 8.47, 7.994], [7.398, 9.168, 8.456], [2.124, 0.502, 15.939], [7.798, 2.939, 10.925], [3.558, 6.282, 13.036], [3.836, 0.393, 6.225], [2.869, 3.189, 7.455], [2.463, 7.367, 10.492], [0.127, 3.354, 7.759], [4.413, 4.99, 12.488], [7.943, 5.652, 6.176], [7.91, 9.407, 5.356], [0.553, 9.19, 10.374], [6.96, 10.434, 7.536], [5.324, 0.688, 9.972], [5.672, 6.67, 7.82], [6.789, 10.482, 5.915], [5.194, 10.15, 5.675], [3.144, 9.726, 9.915], [1.722, 0.96, 17.531], [5.534, 3.272, 6.582], [10.429, 8.925, 11.898], [0.074, 8.82, 5.88], [6.182, 8.06, 8.516], [6.534, 6.389, 6.489], [7.602, 4.289, 5.304], [2.514, 9.981, 5.973], [3.943, 3.288, 6.226], [1.889, 9.375, 16.242], [9.007, 8.393, 6.082], [6.541, 0.116, 10.873], [3.984, 0.674, 7.831], [2.973, 6.073, 6.394], [8.116, 2.613, 7.207], [3.692, 1.853, 5.471], [1.049, 2.906, 11.723], [1.795, 4.207, 9.538], [9.042, 3.619, 8.055], [3.614, 4.779, 5.572], [7.008, 1.477, 5.271], [5.258, 5.917, 11.335], [8.846, 6.849, 5.529], [7.452, 6.401, 13.11], [6.381, 3.677, 10.587], [8.65, 8.45, 7.68], [5.913, 5.393, 8.788], [3.817, 0.664, 9.434], [5.835, 9.85, 12.108], [8.594, 6.48, 11.954], [1.678, 5.209, 15.788], [6.372, 5.266, 10.326], [1.028, 8.1, 12.752], [0.876, 6.559, 16.314], [7.038, 2.917, 6.041], [7.522, 9.66, 9.972], [1.665, 5.462, 7.145], [5.569, 6.668, 15.17], [0.482, 5.954, 23.723], [8.284, 3.486, 12.35], [7.981, 4.075, 19.545], [8.123, 7.695, 21.714], [5.402, 0.7, 21.909], [9.526, 9.731, 16.033], [8.167, 2.443, 23.668], [7.416, 4.979, 15.338], [0.477, 2.454, 23.728], [5.43, 9.388, 18.445], [0.331, 9.555, 17.685], [9.54, 0.48, 14.452], [7.522, 9.31, 16.256], [0.475, 9.456, 23.729], [6.875, 4.194, 23.296], [2.888, 7.636, 19.587], [1.658, 2.565, 19.57], [6.802, 9.471, 19.977], [7.99, 7.672, 15.274], [1.667, 9.359, 19.233], [8.123, 4.192, 21.71], [8.167, 9.44, 23.674], [5.402, 4.199, 21.906], [1.625, 7.705, 23.3], [0.152, 0.702, 21.912], [5.493, 2.361, 18.128], [2.873, 7.711, 21.713], [4.124, 2.442, 20.072], [3.981, 3.762, 17.894], [8.123, 0.691, 21.716], [5.402, 7.703, 21.908], [4.321, 0.65, 18.214], [8.106, 0.643, 19.562], [0.15, 7.704, 21.913], [4.287, 2.45, 22.195], [6.873, 7.695, 23.298], [4.018, 7.873, 17.97], [9.128, 2.418, 14.552], [1.623, 0.704, 23.303], [8.172, 5.939, 23.669], [9.538, 2.449, 22.197], [6.454, 4.44, 18.332], [5.726, 2.448, 23.723], [2.918, 9.456, 23.673], [3.254, 5.578, 15.904], [6.857, 2.276, 19.607], [10.497, 5.883, 17.994], [8.213, 7.93, 19.585], [2.975, 4.175, 19.542], [9.313, 2.46, 20.027], [3.938, 8.921, 13.781], [2.78, 0.763, 19.501], [2.874, 4.202, 21.71], [2.923, 5.954, 23.664], [2.92, 2.458, 23.671], [9.54, 5.948, 22.196], [6.931, 0.337, 17.804], [1.579, 5.945, 19.206], [7.043, 8.069, 17.924], [9.536, 9.451, 22.2], [6.872, 0.694, 23.3], [4.058, 9.403, 20.086], [5.73, 5.948, 23.72], [4.29, 5.951, 22.191], [5.908, 2.774, 16.169], [0.152, 4.199, 21.912], [8.954, 5.989, 19.924], [9.366, 9.465, 20.105], [1.628, 4.202, 23.298], [4.286, 9.452, 22.198], [5.725, 9.448, 23.726], [2.873, 0.708, 21.716], [1.534, 6.19, 12.284], [7.478, 1.379, 11.236], [1.232, 4.871, 14.246], [9.967, 10.273, 12.658], [9.662, 0.626, 18.19], [3.532, 0.906, 15.34], [5.31, 4.88, 16.475], [4.238, 8.165, 11.868], [7.389, 0.226, 14.717], [10.288, 3.621, 13.194], [7.087, 3.152, 14.375], [9.316, 4.235, 18.041], [3.303, 4.145, 11.622], [9.811, 7.82, 18.144], [5.152, 0.003, 14.393], [5.308, 4.106, 13.457], [1.143, 4.181, 16.964], [3.995, 5.937, 20.096], [0.164, 2.514, 18.103], [3.656, 7.818, 15.663]]}, "structure_after_r2SCAN": {"cell_angstrom": [10.5, 10.5, 29.0], "elements": "O O Si O O Si O O O O Si Si O Si O O Si Si Si O Si O O O Si Si O O O O Si Si O O O O Si O O O O O Si O Si Si O Si O O O O Si O O O O O O O O Si O Si Si Si O O Si O O O O O Hf O O O O O O Hf Hf Hf Hf O Hf Hf O O O O O O O Hf O Hf O O O O O O Hf O Hf Hf O O Hf O Hf O O O O O Hf Hf Hf O O Hf O O O Hf O O O Hf Hf O O Hf O O O O Hf Hf O O Lu O O O O O Lu Dy O Lu Lu O O O Lu O O O Lu Dy", "tags": "10011100110111100111001010010100011010000001010000110001011001111111010121122121211112211111222221211221122211222122111111112222111221221211222211111111111111111111", "positions_angstrom": [[9.2, 8.018, 11.436], [4.109, 6.675, 7.4], [1.584, 4.051, 7.923], [5.6, 9.406, 15.817], [7.903, 5.986, 10.403], [2.39, 3.245, 10.738], [2.352, 7.379, 5.647], [8.678, 5.124, 7.54], [3.118, 1.93, 10.091], [10.075, 5.622, 12.001], [1.629, 8.667, 6.368], [7.306, 6.53, 14.467], [1.062, 1.149, 14.685], [1.98, 8.696, 9.586], [8.824, 3.272, 9.62], [1.655, 8.47, 7.994], [7.398, 9.168, 8.456], [2.307, 0.614, 15.573], [7.872, 2.967, 10.904], [3.65, 6.401, 12.942], [3.836, 0.393, 6.225], [2.869, 3.189, 7.455], [2.543, 7.419, 10.417], [0.127, 3.354, 7.759], [4.503, 5.081, 12.462], [7.943, 5.652, 6.176], [7.91, 9.407, 5.356], [0.656, 9.317, 10.268], [6.96, 10.434, 7.536], [5.44, 0.724, 9.911], [5.672, 6.67, 7.82], [6.789, 10.482, 5.915], [5.194, 10.15, 5.675], [3.266, 9.745, 9.89], [1.918, 1.065, 17.154], [5.534, 3.272, 6.582], [10.46, 9.018, 11.739], [0.074, 8.82, 5.88], [6.182, 8.06, 8.516], [6.534, 6.389, 6.489], [7.602, 4.289, 5.304], [2.514, 9.981, 5.973], [3.943, 3.288, 6.226], [2.102, 9.485, 15.872], [9.007, 8.393, 6.082], [6.658, 0.154, 10.813], [3.984, 0.674, 7.831], [2.973, 6.073, 6.394], [8.116, 2.613, 7.207], [3.692, 1.853, 5.471], [1.192, 2.881, 11.71], [1.844, 4.216, 9.528], [9.042, 3.619, 8.055], [3.614, 4.779, 5.572], [7.008, 1.477, 5.271], [5.379, 5.98, 11.302], [8.846, 6.849, 5.529], [7.606, 6.413, 12.866], [6.454, 3.703, 10.595], [8.65, 8.45, 7.68], [5.913, 5.393, 8.788], [3.913, 0.698, 9.43], [5.976, 9.844, 12.01], [8.739, 6.504, 11.722], [1.879, 5.351, 15.578], [6.456, 5.284, 10.291], [1.022, 8.223, 12.654], [1.138, 6.723, 16.11], [7.038, 2.917, 6.041], [7.633, 9.693, 9.933], [1.665, 5.462, 7.145], [5.757, 6.772, 14.879], [0.691, 6.02, 23.342], [8.421, 3.527, 12.286], [8.168, 4.136, 19.184], [8.331, 7.761, 21.334], [5.611, 0.766, 21.529], [9.695, 9.795, 15.672], [8.376, 2.509, 23.288], [7.614, 5.07, 15.124], [0.686, 2.52, 23.347], [5.613, 9.458, 18.106], [0.531, 9.596, 17.292], [9.676, 0.616, 14.206], [7.687, 9.395, 15.927], [0.684, 9.523, 23.349], [7.083, 4.26, 22.915], [3.077, 7.702, 19.23], [1.841, 2.626, 19.216], [6.992, 9.532, 19.631], [8.192, 7.767, 14.94], [1.864, 9.431, 18.842], [8.331, 4.258, 21.33], [8.375, 9.506, 23.294], [5.61, 4.266, 21.525], [1.833, 7.771, 22.92], [0.361, 0.768, 21.531], [5.635, 2.464, 17.877], [3.081, 7.777, 21.333], [4.314, 2.526, 19.699], [4.137, 3.865, 17.562], [8.331, 0.758, 21.335], [5.61, 7.769, 21.527], [4.512, 0.717, 17.87], [8.319, 0.703, 19.189], [0.358, 7.77, 21.533], [4.495, 2.516, 21.814], [7.082, 7.761, 22.918], [4.209, 7.942, 17.618], [9.34, 2.562, 14.538], [1.831, 0.77, 22.923], [8.38, 6.005, 23.288], [9.746, 2.515, 21.817], [6.613, 4.529, 18.046], [5.934, 2.514, 23.342], [3.127, 9.522, 23.293], [3.451, 5.668, 15.628], [7.07, 2.335, 19.27], [10.645, 5.969, 17.734], [8.397, 8.005, 19.219], [3.113, 4.269, 19.183], [9.522, 2.519, 19.64], [4.006, 9.049, 13.522], [2.953, 0.831, 19.128], [3.082, 4.269, 21.329], [3.132, 6.021, 23.284], [3.129, 2.524, 23.291], [9.748, 6.015, 21.816], [7.155, 0.375, 17.469], [1.735, 6.033, 18.934], [7.223, 8.139, 17.562], [9.744, 9.518, 21.82], [7.08, 0.761, 22.92], [4.249, 9.463, 19.721], [5.938, 6.014, 23.339], [4.499, 6.017, 21.811], [6.065, 2.821, 15.938], [0.36, 4.265, 21.531], [9.189, 6.057, 19.549], [9.563, 9.526, 19.732], [1.836, 4.268, 22.918], [4.494, 9.518, 21.818], [5.933, 9.514, 23.346], [3.081, 0.775, 21.336], [1.614, 6.343, 12.178], [7.555, 1.418, 11.226], [1.366, 5.017, 14.064], [9.924, 10.379, 12.4], [9.882, 0.667, 17.818], [3.696, 1.087, 14.986], [5.461, 4.941, 16.145], [4.39, 8.201, 11.692], [7.54, 0.418, 14.448], [10.444, 3.715, 13.112], [7.291, 3.175, 14.254], [9.478, 4.307, 17.673], [3.429, 4.212, 11.569], [9.971, 7.9, 17.786], [5.294, 0.105, 14.112], [5.401, 4.22, 13.452], [1.353, 4.314, 16.731], [4.189, 6.01, 19.716], [0.333, 2.58, 17.745], [3.816, 7.893, 15.362]]}, "notes_on_the_results": {"known_limit": "Where our DFT code holds a lanthanide's 4f shell in the core, it uses pslibrary's PAW files with an added f projector. That projector was set by agreement with VASP, so a repeat in VASP isn't wholly independent. "}, "run_times": ["melt and quench of 2 cells with the learned potential PET-MAD, 64 runs (164 atoms): 2,667 to 5,602 s each on 4 vCPUs (AMD EPYC, Intel Xeon).", "r²SCAN relaxation in our DFT code, 127 runs (164 atoms): 112 to 2,844 s each on 16 vCPUs (AMD EPYC, Intel Xeon).", "HSE06 single point in our DFT code, 4 runs (164 atoms): 563 to 2,771 s each on 16 vCPUs (AMD EPYC, Intel Xeon)."]}